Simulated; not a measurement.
{"formula": "Gd3Lu13O24", "space_group": "C2", "property": "relaxed structure and formation energy", "method": {"name": "r²SCAN", "program": "dft", "known_error": "On oxides and halides in our tests, it missed measured formation enthalpies by 0.07 eV per atom and volumes by 1% on average. Its competing phases and elements may have used any of our builds. Put on one zero, their energies agreed within 0.13 meV per atom in nine of ten, but about one magnetic run in fifty ended in another state."}, "notes": ["A learned potential took the relaxation's first steps, and DFT finished it. No distortion of lower symmetry was looked for, except any that an order of spins or orbitals brings, so the crystal may be unstable against one.", "The hull is built from a list of measured and predicted phases of these elements, in the same method. Most of those were relaxed by a learned potential and then loosely by DFT, which in a few left the potential's cell as it was.", "A label such as Gd1 counts that element's sites, in the structure's order.", "The formation energy is relative to ferromagnetic hcp Gd, hcp Lu (ferromagnetic in r²SCAN, unlike the real metal; the moments lower that metal by about 25 meV per Lu atom) and O₂ molecules.", "Our list of phases has no other structure of this formula, so none was compared.", "The gap in r²SCAN is typically 20 to 30% too narrow, by our tests.", "r²SCAN can choose the wrong magnetic order, or give one to a crystal that really has none."], "caution": "Some of these results are doubtful; see the notes after them.", "values": {"formation_energy_eV_per_atom": -3.828, "energy_above_hull_meV_per_atom": 6, "cohesive_energy_eV_per_atom": 7.24, "band_gap_eV": 3.96, "gap_is_direct": true, "least_direct_gap_eV": 3.96, "density_g_per_cm3": 9.13, "volume_Å3_per_atom": 14.23, "magnetic_order": "ferrimagnetic", "kind_of_order_is_decided_in_this_method": false, "net_moment_μB_per_formula_unit": 7.0, "dimensions_of_bonding": 3, "is_polar": true, "nearest_neighbours_Å": {"Lu–O": 2.19, "Gd–O": 2.25}, "neighbours": {"Gd1 and Gd2": "6 O at 2.25 to 2.37 Å", "Lu1, Lu2, Lu3, Lu4, Lu5, Lu6, Lu7 and Lu8": "6 O at 2.19 to 2.30 Å", "O1, O2, O4, O5, O9, O10 and O12": "3 Lu at 2.20 to 2.29 Å and 1 Gd at 2.26 to 2.37 Å", "O3, O7, O8 and O11": "4 Lu at 2.19 to 2.30 Å", "O6": "2 Lu at 2.21 and 2.28 Å and 2 Gd at 2.25 and 2.27 Å"}, "shortest_distances_of_other_pairs_Å": {"Lu–Lu": 3.42, "Gd–Lu": 3.47, "Gd–Gd": 3.95}, "lowest_mixture_of_other_formulas": [{"formula": "Lu2O3", "space_group": "Ia-3", "share_of_atoms": 0.812, "formation_energy_eV_per_atom": -3.86, "structure_is_from": "the Materials Project"}, {"formula": "Gd2O3", "space_group": "Ia-3", "share_of_atoms": 0.188, "formation_energy_eV_per_atom": -3.722, "structure_is_from": "the Materials Project"}], "energy_above_that_mixture_meV_per_atom": 6}, "structure": {"cell": {"a": 14.74, "b": 10.445, "c": 10.434, "beta": 134.88}, "sites": [["Gd", "2a", 0, 0, 0], ["Gd", "4c", 0.2174, 0.5307, 0.968], ["Lu", "2a", 0, 0.4956, 0], ["Lu", "2b", 0, 0.0642, 0.5], ["Lu", "2b", 0, 0.5657, 0.5], ["Lu", "4c", 0.003, 0.7795, 0.2525], ["Lu", "4c", 0.0039, 0.283, 0.2568], ["Lu", "4c", 0.2179, 0.0317, 0.4691], ["Lu", "4c", 0.2494, 0.28, 0.7814], ["Lu", "4c", 0.2488, 0.7824, 0.7141], ["O", "4c", 0.0965, 0.4103, 0.7015], ["O", "4c", 0.0963, 0.6514, 0.991], ["O", "4c", 0.0973, 0.9114, 0.4882], ["O", "4c", 0.1015, 0.1547, 0.2144], ["O", "4c", 0.1258, 0.1429, 0.7763], ["O", "4c", 0.1287, 0.9148, 0.9754], ["O", "4c", 0.13, 0.6391, 0.4775], ["O", "4c", 0.1305, 0.4244, 0.2828], ["O", "4c", 0.1367, 0.3726, 0.0188], ["O", "4c", 0.1375, 0.6877, 0.755], ["O", "4c", 0.1425, 0.182, 0.5237], ["O", "4c", 0.1466, 0.8782, 0.2696]], "relaxed_in": "r²SCAN", "before_relaxation": {"source": "a guess, made by putting other elements into another crystal's structure, and relaxing or resizing it with learned potentials", "space_group": "C2", "cell": {"a": 14.631, "b": 10.364, "c": 10.356, "beta": 134.9}, "sites": [["Gd", "2a", 0, 0, 0], ["Gd", "4c", 0.2167, 0.5308, 0.9674], ["Lu", "2a", 0, 0.4947, 0], ["Lu", "2b", 0, 0.0645, 0.5], ["Lu", "2b", 0, 0.567, 0.5], ["Lu", "4c", 0.0036, 0.7796, 0.2529], ["Lu", "4c", 0.0046, 0.2832, 0.2581], ["Lu", "4c", 0.2179, 0.0321, 0.4695], ["Lu", "4c", 0.2491, 0.2799, 0.7812], ["Lu", "4c", 0.2487, 0.7825, 0.7134], ["O", "4c", 0.0956, 0.4103, 0.6999], ["O", "4c", 0.0957, 0.6516, 0.9913], ["O", "4c", 0.0973, 0.9118, 0.4878], ["O", "4c", 0.102, 0.1552, 0.2161], ["O", "4c", 0.1251, 0.1436, 0.7754], ["O", "4c", 0.1288, 0.9135, 0.9751], ["O", "4c", 0.1301, 0.6395, 0.4773], ["O", "4c", 0.1307, 0.4245, 0.2832], ["O", "4c", 0.1357, 0.371, 0.0186], ["O", "4c", 0.1366, 0.6892, 0.7533], ["O", "4c", 0.1426, 0.182, 0.5243], ["O", "4c", 0.1479, 0.8779, 0.2713]]}}, "notes_on_the_results": {"notes": ["The lowest orders that were compared lie within 1 meV per magnetic atom of each other, so in this method the crystal would order only below about 10 K, if at all, unless other pairs of spins couple more strongly.", "Through its 6 O, Gd1 shares edges with 6 Lu, and corners with 2 Gd (Gd–O–Gd 122°) and 4 Lu. Through its 6 O, Gd2 shares edges with 6 Lu, and corners with 1 Gd (Gd–O–Gd 122°) and 5 Lu. Through its 6 O, each Lu shares edges with 0 to 3 Gd and 3 to 6 Lu, and corners with 0 to 3 Gd and 3 to 6 Lu (Lu–O–Lu 123 to 129°).", "The relaxed crystal is itself among the listed phases, one built by analogy with a form of Gd₃Y₁₃O₂₄.", "The magnetic order is undecided, since the lowest states are too close to rank with confidence.", "The band gap is direct, at Γ. Both edges of the gap belong to the majority spin."]}, "run_times": {"relaxation_and_ground_state": ["The learned potential PET-OMat, first guess at the structure, which DFT may not use (40 atoms): 10 s on 4 vCPUs (AMD EPYC).", "r²SCAN single point, 16 runs (spin-polarised): from 36 s (40 atoms, 24 k-points, light settings) to 3.2 min (80 atoms, 36 k-points) on 16 vCPUs (AMD EPYC), summing to 21 min.", "r²SCAN relaxation (40 atoms, 24 k-points, spin-polarised, 6 steps): 1.7 min on 16 vCPUs (AMD EPYC).", "r²SCAN single point with band energies, 2 runs (40 atoms, 72 k-points, spin-polarised): 1.8 min (bands at 5 k-points) and 4.0 min (bands at 68 k-points) on 16 vCPUs (AMD EPYC).", "Together these used 7.7 vCPU-hours."]}}